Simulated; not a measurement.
{"formula": "InTiF5", "space_group": "Immm", "property": "large polarons", "method": {"name": "r²SCAN+U (U = 1.4 eV on Ti), by Fröhlich's model and Feynman's solution of it, from the band masses, the Born charges and the vibrations at Γ", "program": "dft", "known_error": "In our tests on six simple semiconductors and halides, the electrons' coupling lay within 20% of the value that follows from measurements in five (listed by Devreese, arXiv:cond-mat/0004497) and was half of it in CuCl (whose measured phonon we took from memory), and holes, edges of d or f bands and compounds of Pb, Bi or Po weren't tested."}, "notes": ["Spin–orbit coupling is left out. Where an edge is made of the levels of In, other than s levels, it can change that carrier's mass severalfold, and the other values change with the mass.", "Masses are in electron masses, at the polar phonons' energy from each band edge, and α is the Fröhlich coupling. The model leaves out short-range forces, which can trap a carrier whatever its α.", "Here k is in the reciprocal vectors of the cell that is given.", "The remaining notes are on the crystal's structure and ground state.", "In our tests on five chlorides and bromides, the gap in r²SCAN with a U was up to 1.5 eV too narrow. We have tested no fluoride, whose gap may be several eV too narrow."], "caution": "Some of these results are doubtful; see the notes after them.", "values": {"electron_frohlich_coupling": null, "electron_polaron_binding_meV": null, "electron_polaron_mass_m_e": null, "hole_frohlich_coupling": null, "hole_polaron_binding_meV": null, "hole_polaron_mass_m_e": null, "mean_longitudinal_polar_phonon_meV": null}, "structure": {"cell": {"a": 3.913, "b": 7.67, "c": 8.95}, "sites": [["In", "2a", 0, 0, 0], ["Ti", "2c", 0.5, 0.5, 0], ["F", "2d", 0.5, 0, 0.5], ["F", "4h", 0, 0.2421, 0.5], ["F", "4i", 0, 0, 0.2949]], "relaxed_in": "r²SCAN+U (U = 1.4 eV on Ti)", "starting_structure": "a calculated one from the Alexandria database"}, "ground_state": {"method": "r²SCAN+U", "program": "dft", "energy_above_hull_meV_per_atom": 85, "magnetic_order": "none"}, "notes_on_the_results": {"notes": ["A vibration at Γ is too near zero to tell whether the crystal would distort. It lies at 16i cm⁻¹, and its kinetic energy is 100% F.", "ε∞ is 2.90. What follows is for the undistorted crystal, and leaves out any vibration that stays imaginary with the long wave's own field. By the others, 1/ε∞ − 1/ε₀, as a mean over directions, is 0.308. The longitudinal polar modes that screen most lie between 12 and 88 meV. One mean stands for them only roughly. Of all this, only ε∞ counts as a value.", "Electrons, at the zone-boundary point k = (0, 0.5, 0.5): the conductivity mass is 4.0, and α uses ⟨√m⟩² = 7.4. Summed over the polar modes, α is 18.22, and with a mean phonon of 34 meV the length √(ħ/2mω) is 3.9 Å. The polaron is bound by 1280 meV, and its mass is 60000. With the band's anisotropy, the coupling is taken to add to the polaron's mass as α = 29.79 would in a round band. By direction and band, the masses run from about 1.5 to 61 or more, so one mass stands for them only roughly. The polaron's binding and mass are unsure, since so strongly coupled a carrier may well trap itself and hop, which a large polaron's model doesn't describe. None of these numbers for the electrons counts as a value, since the crystal may distort.", "Holes, at the zone-boundary point k = (0.5, 0, 0.5): the conductivity mass is 0.95, and α uses ⟨√m⟩² = 1.0. Summed over the polar modes, α is 6.75, and with a mean phonon of 34 meV the length √(ħ/2mω) is 10.5 Å. The polaron is bound by 264 meV, and its mass is 18. By direction and band, the masses run from about 0.61 to 2.1 or more, so one mass stands for them only roughly. The polaron's binding and mass are unsure, since so strongly coupled a carrier may well trap itself and hop, which a large polaron's model doesn't describe. None of these numbers for the holes counts as a value, since the crystal may distort.", "The remaining notes are on the crystal's structure and ground state.", "The crystal's relaxation began in space group Imm2 with 7 atoms in the primitive cell, and ended within 0.03 Å of the higher symmetry of space group Immm."]}, "run_times": {"this_property": ["r²SCAN+U DFPT Γ-point phonons, permittivity and Born charges with their ground state (7 atoms, 135 k-points, further k-points of its own for the field's response): 26 s on 16 vCPUs (AMD EPYC).", "r²SCAN+U single point with band energies, 4 runs (7 atoms, 320 k-points): from 12 s (bands at 10 k-points) to 22 s (bands at 91 k-points) on 4 vCPUs (AMD EPYC), summing to 64 s.", "Together these used 11 vCPU-minutes."]}}